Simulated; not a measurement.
{"formula": "Mg4CdSe5", "space_group": "P3m1", "property": "electric field gradients and quadrupole couplings", "method": {"name": "r²SCAN+rVV10", "program": "dft", "known_error": "In our tests on 74 crystals, 83 quadrupole couplings of various elements lay typically 10% from the measured ones, and within 25% four times in five, though small ones can be far off."}, "notes": ["The gradients are for atoms at rest. Vzz is the tensor's principal value of largest size. A coupling is the size of eQVzz/h, for the isotope's tabulated quadrupole moment Q (Stone, IAEA, INDC(NDS)-0833, 2021). A site's number counts its element's sites in the structure's order.", "The remaining notes are on the crystal's structure and ground state.", "The gap in r²SCAN+rVV10 is typically 20 to 30% too narrow, by our tests."], "structure": {"cell": {"a": 4.232, "c": 34.205}, "sites": [["Mg", "1a", 0, 0, 0], ["Mg", "1a", 0, 0, 0.1974], ["Mg", "1a", 0, 0, 0.395], ["Mg", "1a", 0, 0, 0.5926], ["Mg", "1a", 0, 0, 0.7964], ["Mg", "1b", "1/3", "2/3", 0.0986], ["Mg", "1b", "1/3", "2/3", 0.2962], ["Mg", "1b", "1/3", "2/3", 0.4938], ["Cd", "1b", "1/3", "2/3", 0.6932], ["Cd", "1b", "1/3", "2/3", 0.8968], ["Se", "1a", 0, 0, 0.1222], ["Se", "1a", 0, 0, 0.3198], ["Se", "1a", 0, 0, 0.5174], ["Se", "1a", 0, 0, 0.7212], ["Se", "1a", 0, 0, 0.9248], ["Se", "1b", "1/3", "2/3", 0.0234], ["Se", "1b", "1/3", "2/3", 0.221], ["Se", "1b", "1/3", "2/3", 0.4186], ["Se", "1b", "1/3", "2/3", 0.6158], ["Se", "1b", "1/3", "2/3", 0.8194]], "relaxed_in": "r²SCAN+rVV10", "starting_structure": "a calculated one from the Alexandria database"}, "values": {"sites": {"Mg1": {"Vzz_1e21_V_per_m2": 0.168, "asymmetry": 0.0, "Vzz_axis": "along c (towards a neighbouring Se)", "isotope": "25Mg", "quadrupole_coupling_size_MHz": 0.806, "highest_NQR_line_MHz": 0.242}, "Mg2": {"Vzz_1e21_V_per_m2": 0.071, "asymmetry": 0.0, "Vzz_axis": "along c (towards a neighbouring Se)", "isotope": "25Mg", "quadrupole_coupling_size_MHz": 0.341, "highest_NQR_line_MHz": 0.102}, "Mg3": {"Vzz_1e21_V_per_m2": 0.069, "asymmetry": 0.0, "Vzz_axis": "along c (towards a neighbouring Se)", "isotope": "25Mg", "quadrupole_coupling_size_MHz": 0.334, "highest_NQR_line_MHz": 0.1}, "Mg4": {"Vzz_1e21_V_per_m2": 0.129, "asymmetry": 0.0, "Vzz_axis": "along c (towards a neighbouring Se)", "isotope": "25Mg", "quadrupole_coupling_size_MHz": 0.62, "highest_NQR_line_MHz": 0.186}, "Mg5": {"Vzz_1e21_V_per_m2": 0.22, "asymmetry": 0.0, "Vzz_axis": "along c (towards a neighbouring Se)", "isotope": "25Mg", "quadrupole_coupling_size_MHz": 1.08, "highest_NQR_line_MHz": 0.324}, "Mg6": {"Vzz_1e21_V_per_m2": 0.06, "asymmetry": 0.0, "Vzz_axis": "along c (towards a neighbouring Se)", "isotope": "25Mg", "quadrupole_coupling_size_MHz": 0.29, "highest_NQR_line_MHz": 0.087}, "Mg7": {"Vzz_1e21_V_per_m2": 0.07, "asymmetry": 0.0, "Vzz_axis": "along c (towards a neighbouring Se)", "isotope": "25Mg", "quadrupole_coupling_size_MHz": 0.337, "highest_NQR_line_MHz": 0.101}, "Mg8": {"Vzz_1e21_V_per_m2": 0.068, "asymmetry": 0.0, "Vzz_axis": "along c (towards a neighbouring Se)", "isotope": "25Mg", "quadrupole_coupling_size_MHz": 0.329, "highest_NQR_line_MHz": 0.099}, "Cd1": {"Vzz_1e21_V_per_m2": 0.25, "asymmetry": 0.0}, "Cd2": {"Vzz_1e21_V_per_m2": 0.197, "asymmetry": 0.0}, "Se1": {"Vzz_1e21_V_per_m2": -0.58, "asymmetry": 0.0}, "Se2": {"Vzz_1e21_V_per_m2": -0.6, "asymmetry": 0.0}, "Se3": {"Vzz_1e21_V_per_m2": -0.59, "asymmetry": 0.0}, "Se4": {"Vzz_1e21_V_per_m2": -4.42, "asymmetry": 0.0}, "Se5": {"Vzz_1e21_V_per_m2": -4.42, "asymmetry": 0.0}, "Se6": {"Vzz_1e21_V_per_m2": -0.77, "asymmetry": 0.0}, "Se7": {"Vzz_1e21_V_per_m2": -0.6, "asymmetry": 0.0}, "Se8": {"Vzz_1e21_V_per_m2": -0.59, "asymmetry": 0.0}, "Se9": {"Vzz_1e21_V_per_m2": 6.82, "asymmetry": 0.0}, "Se10": {"Vzz_1e21_V_per_m2": 6.67, "asymmetry": 0.0}}}, "ground_state": {"method": "r²SCAN+rVV10", "program": "dft", "energy_above_hull_meV_per_atom": 17, "magnetic_order": "none"}, "run_times": {"this_property": ["r²SCAN+rVV10 single point with electric field gradients (20 atoms, 144 k-points): 25 s on 16 vCPUs (AMD EPYC)."]}}